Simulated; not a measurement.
{"formula": "Ba2Pd4AlSn", "space_group": "P-3m1", "property": "Mössbauer parameters", "of": {"nucleus": "119Sn"}, "method": {"name": "r²SCAN", "program": "dft", "known_error": "In our tests its isomer shifts missed 27 measured ones by 0.12 mm/s on average, and its splittings were typically a quarter off, and too large for tin(II)."}, "notes": ["The parameters are for atoms at rest. Velocities are for the γ ray of 23.87 keV. The splitting has the sign of eQVzz, for the excited level's tabulated quadrupole moment Q of −132 mb (Stone, IAEA, INDC(NDS)-0833, 2021).", "The isomer shift is against CaSnO₃ or SnO₂, from the density at the nucleus by a straight line that is fitted to the measured shifts of 27 sites. How well it ranks similar crystals hasn't been tested.", "Spin–orbit coupling is left out, which can move the gradients at and beside Sn. In our tests it moved some heavy elements' by next to nothing, and Bi's in Bi₂Se₃ by over half."], "structure": {"cell": {"a": 4.531, "c": 11.275}, "sites": [["Ba", "2d", "1/3", "2/3", 0.2471], ["Pd", "2d", "1/3", "2/3", 0.5466], ["Pd", "2d", "1/3", "2/3", 0.9603], ["Al", "1a", 0, 0, 0], ["Sn", "1b", 0, 0, 0.5]], "relaxed_in": "r²SCAN", "starting_structure": "a calculated one from the Open Quantum Materials Database"}, "values": {"sites": {"Sn": {"isomer_shift_mm_per_s": 1.65, "quadrupole_splitting_mm_per_s": -1.29, "Vzz_1e21_V_per_m2": 15.5, "asymmetry": 0, "Vzz_axis": "along c"}}}, "ground_state": {"method": "r²SCAN", "program": "dft", "energy_above_hull_meV_per_atom": 68, "magnetic_order": "none"}, "notes_on_the_results": {"notes": ["By Löwdin's projections, Sn's valence shell holds 1.34 s and 2.90 p electrons, of which the p orbital along the axis of Vzz holds 0.95 electrons, and the two across it 0.98 each on average. These counts move charge from anions to cations, so they compare only between sites with like neighbours, and to about 0.03 electron. In our tests an imbalance of under 0.2 electron followed the gradient poorly. In a few test crystals an s electron was worth about +3.6 mm/s of shift, and a p electron −0.4."]}, "run_times": {"this_property": ["r²SCAN single point with electric field gradients, 2 runs (8 atoms): 10 s (1,125 k-points) and 18 s (1,944 k-points) on 16 vCPUs (AMD EPYC).", "r²SCAN single point (8 atoms, 605 k-points): 24 s on 4 vCPUs (AMD EPYC).", "Together these used 9.1 vCPU-minutes."]}}